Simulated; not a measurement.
{"material": "GaSe-type GaInSe₂ (Se–Ga–In–Se from the bottom) on ZrSe₂, antiparallel", "series": ["One layer on ZrSe₂, antiparallel, on a common lattice: the upper layer changes", "GaSe-type GaInSe₂ (Se–Ga–In–Se from the bottom) on one layer, antiparallel, on a common lattice: the lower layer changes"], "method": "Plane-wave PAW DFT in VASP, with static nuclei and a dipole correction, for a free-standing stack. It's relaxed in r²SCAN+rVV10 at 480 eV and 12×12 k-points, and again in each of rev-vdW-DF2, optB86b-vdW and LDA, on that method's own lattice. The layers are strained to one lattice, at which their tensions cancel, so there is no moiré. HSE06-D3(BJ) gives single points on the r²SCAN+rVV10 structures, at 350 eV and 9×9 k-points. Levels are generalised Kohn–Sham ones, on the mesh and the lines of symmetry, or for HSE06 on its mesh and at the main method's edges and valleys. Spin–orbit coupling is left out unless it's named, and starts with spin were tried in r²SCAN+rVV10. Each layer's type of structure is assumed, and it may never have been made in that form. The whole upper layer is shifted along the cell's long diagonal, and at each shift only its mean place in the plane is held. Each stacking keeps its symmetry, which in the hollows is threefold. Barriers and stresses are read from a Fourier series through those energies and slopes. Real bilayers switch by moving their walls, so the barrier gives no coercive field. The FFT grids are set by hand, so that compared runs share them, and VASP warns wherever one is under its accurate size.", "definitions": "In the eclipsed stacking the facing anions lie over each other, and the hollow ones are a third and two thirds of the cell's long diagonal from it. A stacking's letters are its planes' sites from the bottom, with capitals for the anions and a space between layers. Two layers are parallel if the sites run the same way from the first plane of each to its second. The binding energy is against the layers alone on the same lattice, per area of one interface, and a spacing is between the facing planes of atoms. The potential's step is the electrostatic potential in the vacuum above less that below, and so is positive where the dipole points up. An electron's vacuum level is that much higher below than above. The polarisation is the dipole per area, which is ε₀ times the step. The moved electrons are those that cross the middle of a gap as the layers are put together.", "known_errors": ["Against measurements, r²SCAN+rVV10's mean absolute error, as a share of their mean, is 16% for the steps of BN's and four dichalcogenides' parallel stacks of 2 to 6 layers (chiefly Wang et al., arXiv:2108.07659, and Cao et al., arXiv:2407.20303; 14 values, mostly too low; 18% in changes between like cases, with 13 of 16 the right way; mark met); 2.8% for a BN bilayer's steps up to 1.7 GPa (arXiv:2609.30491; 5 values, mostly too high; 13% in changes between like cases, with 10 of 10 the right way; mark met); 6% for the splittings at K between the layers of WSe₂ (2 values; 36% in changes between like cases, with 1 of 1 the right way; mark met); 7% for bilayers' shear modes (10 values, mostly too low; 29% in changes between like cases, with 4 of 4 the right way; mark met); 6% for their breathing modes (7 values, mostly too low; 48% in changes between like cases, with 5 of 5 the right way; mark met); 51% for a shear wall's width in WS₂ (Weston et al., arXiv:1911.12664, who don't define it; 1 value, too high; mark missed); 0.3% for hexagonal layers' lattice constants, against their bulk crystals' (11 values, mostly too high; 2.2% in changes between like cases, with 53 of 53 the right way; mark met); 1.6% for the distances between layers' middles, against their bulk crystals' (13 values, mostly too high; 3.4% in changes between like cases, with 67 of 67 the right way; mark met). The marks are our own, and were set beforehand.", "Barriers and binding energies weren't checked against measurements. In an early sample of these bilayers, the bridge's energy differs from the RPA's by 6% (40 cases, and 30% at worst) in r²SCAN+rVV10, and by 77% (40 cases, mostly above, and 124% at worst) in HSE06-D3(BJ). Neither the RPA nor HSE06-D3(BJ) has its own spacings, on which that energy depends steeply.", "The LDA has no long-range dispersion. Its binding energies in an early sample of bilayers differ from r²SCAN+rVV10's by 34% (144 cases, mostly below, and 50% at worst).", "In an early sample, Quantum ESPRESSO differs from VASP by 7% (47 cases, mostly below, and at worst −9.9 against +1.9 mV) in the step, and 11% (56 cases, mostly below, and 18% at worst) in the bridge's energy. Each such percentage is the sum of the differences' sizes over the sum of the values'. A later case can differ by more than the sample's worst.", "A Janus layer's own step differs between the codes through Quantum ESPRESSO's potentials, which were made for PBE. In one MoSSe layer its step is 11% under VASP's with PseudoDojo's and 5% over with SG15's, while harder potentials move VASP's by under 2%.", "Band edges and gaps weren't checked against measurements. These methods' gaps, HSE06's included, are usually under a free layer's quasiparticle gap."], "layers_from_the_bottom": [{"layer": "ZrSe₂", "structure": "octahedral (T)", "r²SCAN+rVV10": {"own_lattice_constant_A": 3.791, "strain_percent": 1.07, "size_of_its_own_step_V": 0.0}}, {"layer": "GaSe-type GaInSe₂ (Se–Ga–In–Se from the bottom)", "structure": "of GaSe's type", "r²SCAN+rVV10": {"own_lattice_constant_A": 3.873, "strain_percent": -1.04, "size_of_its_own_step_V": 0.293}}], "symmetry": "The two hollow stackings aren't related by symmetry, so they can differ in energy, and their dipoles needn't be opposite.", "lattice_constant_A": {"r²SCAN+rVV10": 3.832, "rev-vdW-DF2": 3.834, "optB86b-vdW": 3.826, "LDA": 3.766}, "binding_energy_in_the_lower_hollow_meV_per_A2": {"r²SCAN+rVV10": 16.01, "LDA": 11.71}, "stackings": {"first hollow": {"sites": "AbC AccA", "spacing_A": {"r²SCAN+rVV10": 3.174, "rev-vdW-DF2": 3.095, "optB86b-vdW": 3.094, "LDA": 2.945}, "potential's_step_mV": {"r²SCAN+rVV10": -239.0, "rev-vdW-DF2": -192.5, "optB86b-vdW": -199.7, "LDA": -191.2, "HSE06-D3(BJ)": -269.2}, "upward_force_left_on_the_upper_layer_eV_per_A_per_cell": {"HSE06-D3(BJ)": -0.106}, "electrons_moved_up_1e12_per_cm2": {"r²SCAN+rVV10": [-1.54]}, "shear_mode_of_rigid_layers_per_cm": {"r²SCAN+rVV10": 14.2, "optB86b-vdW": 14.4, "LDA": 15.6}, "breathing_mode_of_rigid_layers_per_cm": {"r²SCAN+rVV10": 28.0, "rev-vdW-DF2": 28.5, "optB86b-vdW": 28.5, "LDA": 31.3}, "gap_eV": {"r²SCAN+rVV10": 0.844, "rev-vdW-DF2": 0.594, "rev-vdW-DF2 with spin–orbit coupling": 0.447, "optB86b-vdW": 0.57, "LDA": 0.43, "HSE06": 1.228}, "valence_and_conduction_edges_against_the_vacuum_above_eV": {"r²SCAN+rVV10": [-6.229, -5.385], "rev-vdW-DF2": [-6.095, -5.501], "rev-vdW-DF2 with spin–orbit coupling": [-5.94, -5.494], "optB86b-vdW": [-6.043, -5.472], "LDA": [-6.021, -5.591], "HSE06": [-6.472, -5.244]}, "their_places": {"r²SCAN+rVV10": ["0.14 of the way from Γ to K, with 20% and 80% on the layers from the bottom", "M, with 99% and 1% on the layers from the bottom"], "rev-vdW-DF2 with spin–orbit coupling": ["Γ, with 46% and 54% on the layers from the bottom", "M, with 99% and 1% on the layers from the bottom"], "HSE06": ["0.14 of the way from Γ to K, with 20% and 80% on the layers from the bottom", "M, with 99% and 1% on the layers from the bottom"]}}, "second hollow": {"sites": "AbC BaaB", "energy_over_the_first_hollow_meV_per_cell": {"r²SCAN+rVV10": 13.19, "LDA": 23.08, "HSE06-D3(BJ)": 17.06}, "spacing_A": {"r²SCAN+rVV10": 3.239, "rev-vdW-DF2": 3.153, "optB86b-vdW": 3.154, "LDA": 3.036}, "potential's_step_mV": {"r²SCAN+rVV10": -318.2, "rev-vdW-DF2": -299.8, "optB86b-vdW": -306.4, "LDA": -328.6, "HSE06-D3(BJ)": -335.1}, "upward_force_left_on_the_upper_layer_eV_per_A_per_cell": {"HSE06-D3(BJ)": -0.103}, "electrons_moved_up_1e12_per_cm2": {"r²SCAN+rVV10": [0.62]}, "shear_mode_of_rigid_layers_per_cm": {"r²SCAN+rVV10": 11.5, "optB86b-vdW": 11.5, "LDA": 10.8}, "breathing_mode_of_rigid_layers_per_cm": {"r²SCAN+rVV10": 26.1, "rev-vdW-DF2": 26.8, "optB86b-vdW": 26.9, "LDA": 27.5}, "gap_eV": {"r²SCAN+rVV10": 0.796, "rev-vdW-DF2": 0.496, "optB86b-vdW": 0.473, "LDA": 0.336, "HSE06": 1.193}, "valence_and_conduction_edges_against_the_vacuum_above_eV": {"r²SCAN+rVV10": [-6.252, -5.457], "rev-vdW-DF2": [-6.094, -5.598], "optB86b-vdW": [-6.042, -5.569], "LDA": [-6.049, -5.712], "HSE06": [-6.495, -5.302]}, "their_places": {"r²SCAN+rVV10": ["0.18 of the way from Γ to K, with 18% and 82% on the layers from the bottom", "M, with 99% and 1% on the layers from the bottom"], "rev-vdW-DF2 with spin–orbit coupling": ["Γ, with 0% and 100% on the layers from the bottom", "M, with 99% and 1% on the layers from the bottom"], "HSE06": ["0.18 of the way from Γ to K, with 18% and 82% on the layers from the bottom", "M, with 99% and 1% on the layers from the bottom"]}}, "bridge": {"sites": "midway between the hollows", "energy_over_the_first_hollow_meV_per_cell": {"r²SCAN+rVV10": 20.82, "LDA": 25.82, "HSE06-D3(BJ)": 30.72}, "spacing_A": {"r²SCAN+rVV10": 3.306, "LDA": 3.089}, "potential's_step_mV": {"r²SCAN+rVV10": -249.0, "LDA": -212.2, "HSE06-D3(BJ)": -276.1}, "upward_force_left_on_the_upper_layer_eV_per_A_per_cell": {"HSE06-D3(BJ)": -0.1}}, "eclipsed": {"sites": "AbC CbbC", "energy_over_the_first_hollow_meV_per_cell": {"r²SCAN+rVV10": 77.94, "LDA": 74.17, "HSE06-D3(BJ)": 122.91}, "spacing_A": {"r²SCAN+rVV10": 3.808, "rev-vdW-DF2": 3.692, "optB86b-vdW": 3.69, "LDA": 3.595}, "potential's_step_mV": {"r²SCAN+rVV10": -148.4, "rev-vdW-DF2": -78.7, "optB86b-vdW": -87.7, "LDA": -43.2, "HSE06-D3(BJ)": -185.3}, "upward_force_left_on_the_upper_layer_eV_per_A_per_cell": {"HSE06-D3(BJ)": -0.089}}}, "sliding_between_the_hollows": {"change_in_the_step_from_the_first_to_the_second_mV": {"r²SCAN+rVV10": -79.2, "rev-vdW-DF2": -107.3, "optB86b-vdW": -106.7, "LDA": -137.4, "HSE06-D3(BJ)": -66.0}, "half_the_change_in_polarisation_pC_per_m": {"r²SCAN+rVV10": 0.351, "rev-vdW-DF2": 0.475, "optB86b-vdW": 0.472, "LDA": 0.608, "HSE06-D3(BJ)": 0.292}, "methods_agree_on_that_change's_sign": "yes", "methods_agree_on_the_lower_hollow": "yes", "barrier_from_the_lower_hollow_meV_per_cell": {"r²SCAN+rVV10": 21.58, "LDA": 28.15}, "barrier_from_the_lower_hollow_meV_per_A2": {"r²SCAN+rVV10": 1.697, "LDA": 2.292}, "barrier_from_the_higher_hollow_meV_per_cell": {"r²SCAN+rVV10": 8.39, "LDA": 5.07}, "largest_shear_stress_out_of_the_lower_hollow_MPa": {"r²SCAN+rVV10": 334.0, "LDA": 426.0}}, "r²SCAN+rVV10_along_the_long_diagonal": {"shift_from_the_eclipsed_stacking_A": [0.0, 1.106, 2.213, 2.766, 3.319, 3.872, 4.425, 5.531], "energy_meV_per_cell": [77.94, 49.1, 0.0, 10.26, 20.82, 18.97, 13.19, 51.56], "spacing_A": [3.808, 3.531, 3.174, 3.242, 3.306, 3.286, 3.239, 3.549], "potential's_step_mV": [-148.4, -176.2, -239.0, -233.3, -249.0, -288.2, -318.2, -195.5]}, "r²SCAN+rVV10_structure_in_the_first_hollow": {"cell_A": [[3.3188, -1.9161, 0.0], [3.3188, 1.9161, 0.0], [0.0, 0.0, 26.0]], "fractional_positions": {"Se": "0.0000 0.0000 0.2804; 0.6667 0.6667 0.3997; 0.0000 0.0000 0.5218; 0.0000 0.0000 0.7187", "Zr": "0.3333 0.3333 0.3400", "Ga": "0.6667 0.6667 0.5654", "In": "0.6667 0.6667 0.6659"}}, "run_times": ["r²SCAN+rVV10 relaxation in VASP, 10 runs (3 to 4 atoms): 72 to 570 s each on 8 vCPUs (AMD EPYC).", "r²SCAN+rVV10 relaxation in VASP, 10 runs (4 to 7 atoms): 434 to 1,247 s each on 16 vCPUs (AMD EPYC, Intel Xeon).", "r²SCAN+rVV10 single point and bands in VASP, 2 runs (7 atoms): 259 to 342 s each on 32 vCPUs (AMD EPYC).", "r²SCAN+rVV10 single points in VASP, 2 runs (7 atoms): 859 to 1,072 s each on 16 vCPUs (AMD EPYC).", "rev-vdW-DF2 relaxation in VASP, 13 runs (3 to 7 atoms): 34 to 442 s each on 8 vCPUs (AMD EPYC, Intel Xeon).", "rev-vdW-DF2 relaxation in VASP, 5 runs (7 atoms): 251 to 653 s each on 16 vCPUs (AMD EPYC).", "rev-vdW-DF2 single point and bands in VASP, 2 runs (7 atoms): 136 to 170 s each on 16 vCPUs (AMD EPYC).", "rev-vdW-DF2 single point and bands with spin–orbit coupling in VASP, 2 runs (7 atoms): 625 to 696 s each on 32 vCPUs (AMD EPYC, Intel Xeon).", "rev-vdW-DF2 single points in VASP, 2 runs (7 atoms): 527 to 533 s each on 8 vCPUs (AMD EPYC).", "optB86b-vdW relaxation in VASP, 13 runs (3 to 7 atoms): 54 to 524 s each on 8 vCPUs (AMD EPYC).", "optB86b-vdW relaxation in VASP, 5 runs (7 atoms): 211 to 523 s each on 16 vCPUs (AMD EPYC, Intel Xeon).", "optB86b-vdW single point and bands in VASP, 2 runs (7 atoms): 130 to 188 s each on 16 vCPUs (AMD EPYC).", "optB86b-vdW single points in VASP, 2 runs (7 atoms): 864 to 909 s each on 8 vCPUs (AMD EPYC).", "LDA relaxation in VASP, 13 runs (3 to 7 atoms): 30 to 355 s each on 8 vCPUs (AMD EPYC, Intel Xeon).", "LDA relaxation in VASP, 5 runs (7 atoms): 448 to 906 s each on 16 vCPUs (AMD EPYC, Intel Xeon).", "LDA single point and bands in VASP, 2 runs (7 atoms): 181 to 235 s each on 16 vCPUs (AMD EPYC).", "LDA single points in VASP, 2 runs (7 atoms): 372 to 854 s each on 8 vCPUs (AMD EPYC, Intel Xeon).", "HSE06-D3(BJ) single point in VASP, 4 runs (7 atoms): 898 to 2,820 s each on 32 vCPUs (AMD EPYC).", "r²SCAN+rVV10 single points with spin in VASP, 2 runs (7 atoms): 438 to 465 s each on 16 vCPUs (AMD EPYC).", "r²SCAN+rVV10 single points of the layers, together and alone, in VASP, 2 runs (7 atoms): 262 to 465 s each on 16 vCPUs (AMD EPYC).", "r²SCAN+rVV10 relaxation in VASP (7 atoms): 771 s on 32 vCPUs (AMD EPYC)."]}